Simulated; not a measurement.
{"formula": "La2Ni2Al", "space_group": "C2/c", "property": "Bader charges", "method": {"name": "r²SCAN, with Bader's analysis of the density", "program": "our DFT code", "known_error": "In our tests on over 100 crystals, our DFT code's and VASP's mean charges of an element differed by 0.01 e in the median, and by about 0.3 e at most, in perchlorates, where our DFT code's match a calculation with all the electrons."}, "notes": ["A Bader charge is not an oxidation state: in a salt it's usually smaller, and in an alloy it also counts how the atoms share the space.", "Our own script averages the atoms' charges, and gives any maximum of the density on a bond between two like atoms of a non-metal or metalloid to those atoms.", "Electrons between the atoms, as in an electride, count as an atom's unless the density has a maximum there."], "values": {"mean_charges_e": {"La": 1.15, "Ni": -1.24, "Al": 0.2}, "mean_basin_volumes_Å3": {"La": 23.0, "Ni": 20.2, "Al": 17.8}}, "structure": {"cell": {"a": 9.613, "b": 5.607, "c": 7.998, "beta": 104.87}, "sites": [["La", "8f", 0.1469, 0.1539, 0.1475], ["Ni", "8f", 0.1312, 0.3668, 0.5027], ["Al", "4e", 0, 0.636, 0.25]], "relaxed_in": "r²SCAN", "starting_structure": "a calculated one from the Alexandria database"}, "ground_state": {"method": "r²SCAN", "program": "our DFT code", "energy_above_hull_meV_per_atom": 15, "magnetic_order": "none"}, "run_times": {"this_property": ["Our DFT code, r²SCAN single point with Bader charges (10 atoms, 450 k-points): 20 s on 16 vCPUs (AMD EPYC)."]}}